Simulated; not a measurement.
{"formula": "NaMnPaS4", "space_group": "Imma", "property": "orbital make-up of the electronic states", "method": {"name": "r²SCAN, with Löwdin's projections of the states", "program": "our DFT code", "known_error": "In our tests on 61 crystals, our DFT code and VASP agreed within 0.05 eV on a centre and 1 point on a share nine times in ten, but another choice of orbitals often changes a share by 10 to 60% of itself, and typically moves a centre by 0.1 eV, or by 0.3 for an early metal's d and 0.7 for a metal's p."}, "notes": ["Our DFT code projects the states on free atoms' orbitals, made orthogonal by Löwdin's method, and our own script averages over energy, so counts and shares are approximate.", "A shell's centre is the mean energy of the middle 80% of its filled states, over all its element's atoms, and its marks are the means around their 10% and 90% points. Its count includes its share of the bonds, so a formally empty shell has one too.", "Energies are from the valence-band top, and states are counted down to −12 eV, or −17 for Pa 6d and S 3p. A shell may have gaps between its marks, so its centre is a mean and needn't be a level. Weight in a distant band can pull a mark far out, and the centre too.", "In reality the 5f states of Pa are much changed by spin–orbit coupling and by correlation, which are left out, so their figures are only a rough guide.", "The shares of the highest filled and the lowest empty state are means over any states that are degenerate with them. Those within 0.3 eV can differ, since a flatter band nearby can outweigh that state.", "The rest of the states lies in shells that aren't named, such as most elements' outer s, or in no orbital, as between the atoms. Most metals' empty p shells aren't projected on, so their neighbours' counts and shares take in part of that weight.", "The d shell of Pa is wide enough to take in part of the neighbours' states, so its weight in the filled states can be too high.", "The remaining notes are on the crystal's structure and ground state.", "Few compounds of Pa have been made, so a missing competing phase is likelier than usual.", "With spin–orbit coupling a gap in r²SCAN is usually too narrow, so it needn't be nearer the real one than the gap without.", "r²SCAN can choose the wrong magnetic order, or give one to a crystal that really has none."], "caution": "The crystal's structure or ground state is in some doubt; see the notes after the results.", "values": {"filled_shells": {"Mn 3d": {"electrons_per_atom": 5.3, "centre_eV": -2.71, "lower_mark_eV": -3.9, "upper_mark_eV": -0.7}, "Pa 6d": {"electrons_per_atom": 2.7, "centre_eV": null, "lower_mark_eV": null, "upper_mark_eV": -2.0}, "Pa 5f": {"electrons_per_atom": 1.7, "centre_eV": -1.88, "lower_mark_eV": -3.5, "upper_mark_eV": -0.8}, "S 3p": {"electrons_per_atom": 4.7, "centre_eV": -2.63, "lower_mark_eV": -4.1, "upper_mark_eV": -1.2}}, "shares_within_0.3_eV_of_the_valence_band_top_percent": {"S 3p": 50, "Mn 3d": 31, "Pa 5f": 9, "Pa 6d": 6, "the rest": 4}, "shares_within_0.3_eV_of_the_conduction_band_bottom_percent": {"Pa 5f": 94, "S 3p": 2, "Pa 6d": 1, "Mn 3d": 1, "the rest": 2}, "shares_of_the_highest_filled_state_percent": {"S 3p": 49, "Mn 3d": 31, "Pa 5f": 12, "Pa 6d": 7, "the rest": 2}, "shares_of_the_lowest_empty_state_percent": {"Pa 5f": 94, "S 3p": 2, "the rest": 4}}, "structure": {"cell": {"a": 7.739, "b": 8.389, "c": 10.373}, "sites": [["Na", "4e", 0, 0.25, 0.6612], ["Mn", "4c", 0.25, 0.25, 0.25], ["Pa", "4a", 0, 0, 0], ["S", "8h", 0, 0.0477, 0.2472], ["S", "8i", 0.2186, 0.25, 0.9938]], "relaxed_in": "r²SCAN", "starting_structure": "a calculated one from the Alexandria database"}, "ground_state": {"method": "r²SCAN", "program": "our DFT code", "energy_above_hull_meV_per_atom": 43, "magnetic_order": "antiferromagnetic"}, "notes_on_the_results": {"notes": ["Part of Pa 6d lies far down, among the s bands, which pull its lower mark down to −12.5 eV, and can pull its centre too, which comes out at −5.04 eV, so neither is given as a value.", "The remaining notes are on the crystal's structure and ground state.", "Without a U, the gap in r²SCAN of a compound with moments on an open d shell can be several times too narrow."]}, "run_times": {"this_property": ["Our DFT code, r²SCAN single point with density of states (28 atoms, 36 k-points, 294-point k-mesh for the density of states, spin-polarised): 2.5 min on 16 vCPUs (Intel Xeon)."]}}